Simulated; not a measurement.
{"material": "NbRh₃ on N-terminated diamond(001)", "family": "contacts to diamond", "design": {"semiconductor": "diamond", "face": "(001)", "contact": "NbRh3", "termination": "N"}, "name": "NbRh₃ on N-terminated diamond(001)", "semiconductor": "diamond", "semiconductor_face": "(001)", "contact": "NbRh3", "contact_structure": "relaxed from COD 1539040", "contact_space_group": "Pm-3m", "spin": "none, so any magnetic order is left out", "terminating_element": "N", "segregated_element": null, "method": "Periodic cells of alternating semiconductor and contact, each with two interfaces and its own orientation of the contact, which takes the strain. The learned potential PET-MAD chose each cell's endings and arrangement. Our DFT code then relaxed all but the semiconductor's middle in r²SCAN (PAW, 480 eV). A barrier joins r²SCAN's Fermi level to the bulk's HSE06 band edges through the electrostatic potential in that middle, with spin–orbit coupling in the valence edge. It and the interface energy are means of the cell's two interfaces. The interface energy is against the bulk semiconductor and the strained contact, whose strain energy is the learned potential's, at the chemical potentials given, which are in the middle of any range that is left free, and against the pure element for any added atoms. That with no reservoir has each cell at the potentials that favour it least, of those that the two crystals allow. A relaxation has settled once its forces are under 0.12 eV/Å and the next step promises under 0.03 eV, or once they are under 0.35 eV/Å and two steps have gained under 0.03 eV.", "check_against_measurements": {"summary": "This method failed its comparison with measurements on such contacts. Against published hole barriers of 38 contacts on bare or terminated diamond, it was 0.62 eV off (root mean square), and 0.31 eV too high on average. The difference between two contacts or terminations was 0.66 eV off, which ties with the 0.67 eV of predicting none. Compounds and interface energies are unchecked. That comparison came before terminated faces were made to keep their order, and a rerun of most of those cases was no better. The calculated gap is 5.30 eV, against a measured 5.47 (as quoted by Baumann and Nemanich, Journal of Applied Physics 83, 2072, 1998). So these values are this method's, and aren't known to be a real contact's.", "properties": {}}, "notes": ["every interface is clean and at 0 K; the search lets the outer 3 to 4 Å of each crystal mix, which for a reactive metal can take up most or all of the contact, as that may be only 11 Å thick", "the search is short and can miss the lowest arrangement, and the barriers have no image lowering or band bending", "the k-mesh is shifted to leave out the zone's centre, so states at a band's very edge aren't sampled; a negative barrier means that the Fermi level lies in the band, and its size is rough", "VASP supplied the band edges' small steps from the k-mesh to the true extrema, and the spin–orbit shift", "each face has one terminating atom for each of its outer atoms, and the search favoured arrangements that keep that layer on it under the contact"], "electron_barrier_eV": 3.39, "hole_barrier_eV": 1.91, "hse06_band_gap_eV": 5.3, "interface_energy_J_per_m2": 3.66, "interface_energy_with_no_reservoir_J_per_m2": 4.1, "values_are": "means over the cells", "cells_without_a_result": 0, "barrier_standard_error_eV": 0.13, "barrier_standard_error_is": "from the difference between a cell's two interfaces", "chemical_potentials_against_the_elements_eV": {"C": 0.0, "Nb": -1.15, "Rh": -0.38}, "cells": [{"contact_face": "(100)", "contact_strains_percent": [3.0, 3.0], "area_angstrom2": 31.7, "formula": "C90N10Nb8Rh20", "electron_barrier_eV": 3.39, "hole_barrier_eV": 1.91, "interface_energy_J_per_m2": 3.43, "rough_electron_barriers_at_the_semiconductors_upper_and_lower_faces_from_the_field_in_its_middle_eV": [3.57, 3.2], "k_mesh": [6, 6, 1], "largest_force_eV_per_angstrom": 0.305, "relaxation_settled": true, "thickest_mixed_layer_angstrom": 0.0, "contact_atoms": 28, "contact_atoms_over_3.6_angstrom_from_the_semiconductors": 20, "structure_from_the_learned_potential": {"lattice_angstrom": [[2.518, 5.035, 0.0], [-5.035, 2.518, 0.0], [-0.646, -2.478, 31.583]], "species": ["Rh", "Rh", "Rh", "Rh", "Nb", "Nb", "Rh", "Rh", "N", "N", "N", "N", "N", "C", "C", "C", "C", "C", "C", "C", "C", "C", "C", "C", "C", "C", "C", "C", "C", "C", "C", "C", "C", "C", "C", "C", "C", "C", "C", "C", "C", "C", "C", "C", "C", "C", "C", "C", "C", "C", "C", "C", "C", "C", "C", "C", "C", "C", "C", "C", "C", "C", "C", "C", "C", "C", "C", "C", "C", "C", "C", "C", "C", "C", "C", "C", "C", "C", "C", "C", "C", "C", "C", "C", "C", "C", "C", "C", "C", "C", "C", "C", "C", "C", "C", "C", "C", "C", "C", "C", "C", "C", "C", "N", "N", "N", "N", "N", "Nb", "Rh", "Nb", "Rh", "Rh", "Rh", "Rh", "Rh", "Nb", "Nb", "Rh", "Rh", "Rh", "Rh", "Rh", "Rh", "Nb", "Nb", "Rh", "Rh"], "cartesian_positions_angstrom": [[-0.008, 5.043, -12.618], [-3.773, 3.792, -12.666], [-1.259, 2.532, -12.442], [-2.519, 6.31, -12.309], [-0.184, 0.863, -10.593], [-2.349, 4.204, -10.581], [-2.764, 1.424, -10.437], [0.236, 3.637, -10.431], [-3.78, 3.784, -8.91], [-1.312, 1.276, -8.872], [-1.207, 3.776, -8.871], [-1.316, 6.314, -8.808], [1.311, 3.779, -8.804], [-1.262, 2.525, -8.028], [-3.785, 2.531, -8.017], [1.258, 2.521, -8.021], [-1.242, 5.06, -8.008], [1.238, 5.032, -8.002], [-0.004, 2.512, -7.128], [-2.517, 2.53, -7.121], [-2.514, 5.023, -7.12], [-5.04, 2.543, -7.112], [-0.004, 5.045, -7.1], [-0.002, 1.269, -6.222], [-2.515, 1.267, -6.227], [-2.526, 6.298, -6.241], [-2.518, 3.782, -6.228], [-0.005, 3.774, -6.238], [-3.774, 3.779, -5.335], [-1.259, 1.267, -5.331], [-1.266, 6.297, -5.348], [1.253, 3.778, -5.347], [-1.259, 3.778, -5.341], [-3.777, 2.517, -4.454], [-3.774, 5.041, -4.452], [1.256, 5.039, -4.451], [-1.261, 5.038, -4.452], [-1.259, 2.526, -4.45], [0.0, 5.036, -3.561], [-2.518, 2.518, -3.561], [-2.518, 5.036, -3.561], [0.0, 0.0, -3.561], [0.0, 2.518, -3.561], [0.0, 6.294, -2.67], [-2.518, 3.777, -2.67], [-2.518, 6.294, -2.67], [0.0, 1.259, -2.67], [0.0, 3.777, -2.67], [1.259, 3.777, -1.78], [-1.259, 1.259, -1.78], [-1.259, 3.777, -1.78], [-1.259, 6.294, -1.78], [-3.777, 3.777, -1.78], [1.259, 5.036, -0.89], [-1.259, 2.518, -0.89], [-1.259, 5.036, -0.89], [-3.777, 2.518, -0.89], [1.259, 2.518, -0.89], [-2.518, 5.036, 0.0], [0.0, 0.0, 0.0], [0.0, 2.518, 0.0], [0.0, 5.036, 0.0], [-2.518, 2.518, 0.0], [-2.518, 6.294, 0.89], [0.0, 1.259, 0.89], [0.0, 3.777, 0.89], [-2.518, 1.259, 0.89], [-2.518, 3.777, 0.89], [-1.259, 3.777, 1.78], [-1.259, 6.294, 1.78], [-3.777, 3.777, 1.78], [1.259, 3.777, 1.78], [-1.259, 1.259, 1.78], [-1.259, 5.036, 2.67], [-3.777, 2.518, 2.67], [1.259, 2.518, 2.67], [1.259, 5.036, 2.67], [-1.259, 2.518, 2.67], [0.0, 2.518, 3.561], [0.0, 5.036, 3.561], [-2.518, 2.518, 3.561], [-2.518, 5.036, 3.561], [0.0, 0.0, 3.561], [0.007, 6.293, 4.444], [-2.52, 6.282, 4.434], [0.009, 1.267, 4.453], [-2.505, 3.786, 4.453], [-0.004, 3.773, 4.458], [-1.263, 1.261, 5.322], [-1.265, 6.276, 5.326], [1.265, 3.78, 5.322], [-3.739, 3.782, 5.338], [-1.269, 3.773, 5.368], [-3.755, 2.5, 6.174], [1.254, 5.04, 6.182], [-1.267, 2.51, 6.241], [1.28, 2.553, 6.251], [-1.254, 5.023, 6.277], [-0.012, 0.065, 7.005], [-2.511, 2.347, 7.098], [0.009, 2.531, 7.116], [0.024, 4.982, 7.14], [-2.5, 5.221, 7.23], [0.114, 1.256, 7.849], [-2.473, 6.539, 7.901], [0.07, 6.199, 7.941], [-0.002, 3.753, 7.987], [-2.668, 4.502, 8.488], [-3.424, 2.698, 9.026], [-0.998, 1.156, 9.507], [1.406, 3.498, 9.639], [-1.156, 4.187, 9.741], [-3.17, 3.825, 11.518], [-1.858, 6.374, 11.513], [0.582, 5.114, 11.692], [-0.656, 2.538, 11.713], [1.296, 3.196, 13.364], [-2.575, 1.977, 13.466], [0.027, 0.644, 13.446], [-1.322, 4.483, 13.436], [0.612, 5.081, 15.321], [-3.165, 3.839, 15.334], [-1.908, 6.34, 15.361], [-0.641, 2.574, 15.293], [1.154, 3.16, 17.205], [-2.453, 1.986, 17.176], [-0.01, 0.691, 17.203], [-1.287, 4.449, 17.209]]}, "structure_relaxed_in_r2scan": {"lattice_angstrom": [[2.518, 5.035, 0.0], [-5.035, 2.518, 0.0], [-0.7, -2.43, 31.595]], "species": ["Rh", "Rh", "Rh", "Rh", "Nb", "Nb", "Rh", "Rh", "N", "N", "N", "N", "N", "C", "C", "C", "C", "C", "C", "C", "C", "C", "C", "C", "C", "C", "C", "C", "C", "C", "C", "C", "C", "C", "C", "C", "C", "C", "C", "C", "C", "C", "C", "C", "C", "C", "C", "C", "C", "C", "C", "C", "C", "C", "C", "C", "C", "C", "C", "C", "C", "C", "C", "C", "C", "C", "C", "C", "C", "C", "C", "C", "C", "C", "C", "C", "C", "C", "C", "C", "C", "C", "C", "C", "C", "C", "C", "C", "C", "C", "C", "C", "C", "C", "C", "C", "C", "C", "C", "C", "C", "C", "C", "N", "N", "N", "N", "N", "Nb", "Rh", "Nb", "Rh", "Rh", "Rh", "Rh", "Rh", "Nb", "Nb", "Rh", "Rh", "Rh", "Rh", "Rh", "Rh", "Nb", "Nb", "Rh", "Rh"], "cartesian_positions_angstrom": [[-0.009, 5.034, -12.624], [-3.778, 3.778, -12.61], [-1.255, 2.518, -12.393], [-2.521, 6.297, -12.207], [-0.224, 0.82, -10.61], [-2.299, 4.213, -10.611], [-2.795, 1.434, -10.46], [0.273, 3.605, -10.458], [-3.779, 3.776, -8.93], [-1.325, 1.264, -8.87], [-1.195, 3.771, -8.871], [-1.342, 6.283, -8.805], [1.341, 3.788, -8.809], [-1.259, 2.518, -8.034], [-3.78, 2.513, -8.025], [1.263, 2.524, -8.027], [-1.242, 5.044, -8.003], [1.241, 5.024, -8.004], [0.002, 2.509, -7.132], [-2.518, 2.523, -7.13], [-2.515, 5.017, -7.117], [-5.039, 2.532, -7.119], [-0.0, 5.036, -7.103], [0.002, 1.26, -6.232], [-2.512, 1.261, -6.23], [-2.521, 6.293, -6.242], [-2.523, 3.772, -6.23], [-0.003, 3.771, -6.235], [-3.778, 3.774, -5.335], [-1.258, 1.267, -5.337], [-1.261, 6.297, -5.347], [1.258, 3.774, -5.342], [-1.259, 3.776, -5.343], [-3.777, 2.516, -4.452], [-3.776, 5.033, -4.453], [1.259, 5.039, -4.455], [-1.259, 5.035, -4.454], [-1.26, 2.523, -4.451], [0.0, 5.036, -3.561], [-2.518, 2.518, -3.561], [-2.518, 5.036, -3.561], [0.0, 0.0, -3.561], [0.0, 2.518, -3.561], [0.0, 6.294, -2.67], [-2.518, 3.777, -2.67], [-2.518, 6.294, -2.67], [0.0, 1.259, -2.67], [0.0, 3.777, -2.67], [1.259, 3.777, -1.78], [-1.259, 1.259, -1.78], [-1.259, 3.777, -1.78], [-1.259, 6.294, -1.78], [-3.777, 3.777, -1.78], [1.259, 5.036, -0.89], [-1.259, 2.518, -0.89], [-1.259, 5.036, -0.89], [-3.777, 2.518, -0.89], [1.259, 2.518, -0.89], [-2.518, 5.036, 0.0], [0.0, 0.0, 0.0], [0.0, 2.518, 0.0], [0.0, 5.036, 0.0], [-2.518, 2.518, 0.0], [-2.518, 6.294, 0.89], [0.0, 1.259, 0.89], [0.0, 3.777, 0.89], [-2.518, 1.259, 0.89], [-2.518, 3.777, 0.89], [-1.259, 3.777, 1.78], [-1.259, 6.294, 1.78], [-3.777, 3.777, 1.78], [1.259, 3.777, 1.78], [-1.259, 1.259, 1.78], [-1.259, 5.036, 2.67], [-3.777, 2.518, 2.67], [1.259, 2.518, 2.67], [1.259, 5.036, 2.67], [-1.259, 2.518, 2.67], [0.0, 2.518, 3.561], [0.0, 5.036, 3.561], [-2.518, 2.518, 3.561], [-2.518, 5.036, 3.561], [0.0, 0.0, 3.561], [-0.011, 6.297, 4.44], [-2.524, 6.284, 4.441], [0.004, 1.265, 4.448], [-2.515, 3.78, 4.453], [-0.006, 3.773, 4.455], [-1.27, 1.266, 5.319], [-1.271, 6.28, 5.328], [1.255, 3.781, 5.329], [-3.747, 3.79, 5.346], [-1.275, 3.776, 5.372], [-3.766, 2.498, 6.179], [1.234, 5.043, 6.184], [-1.275, 2.509, 6.256], [1.272, 2.559, 6.259], [-1.273, 5.031, 6.279], [-0.025, 0.078, 7.006], [-2.529, 2.355, 7.111], [0.004, 2.531, 7.126], [-0.001, 4.976, 7.145], [-2.507, 5.226, 7.242], [0.092, 1.258, 7.862], [-2.459, 6.548, 7.903], [0.055, 6.193, 7.945], [0.004, 3.748, 7.992], [-2.692, 4.53, 8.496], [-3.433, 2.731, 9.041], [-1.058, 1.11, 9.504], [1.406, 3.5, 9.646], [-1.187, 4.191, 9.762], [-3.23, 3.883, 11.5], [-1.908, 6.417, 11.508], [0.513, 5.202, 11.724], [-0.718, 2.53, 11.693], [1.208, 3.207, 13.335], [-2.617, 2.025, 13.485], [-0.011, 0.655, 13.446], [-1.388, 4.486, 13.424], [0.57, 5.115, 15.329], [-3.227, 3.891, 15.349], [-1.972, 6.368, 15.349], [-0.684, 2.608, 15.335], [1.114, 3.198, 17.177], [-2.52, 2.015, 17.134], [-0.059, 0.703, 17.237], [-1.334, 4.516, 17.245]]}}, {"contact_face": "(100)", "contact_strains_percent": [-2.3, -2.3], "area_angstrom2": 57.1, "formula": "C171N18Nb16Rh39", "electron_barrier_eV": 3.39, "hole_barrier_eV": 1.91, "interface_energy_J_per_m2": 3.89, "rough_electron_barriers_at_the_semiconductors_upper_and_lower_faces_from_the_field_in_its_middle_eV": [3.2, 3.58], "k_mesh": [4, 4, 1], "largest_force_eV_per_angstrom": 0.22, "relaxation_settled": true, "thickest_mixed_layer_angstrom": 0.0, "contact_atoms": 55, "contact_atoms_over_3.6_angstrom_from_the_semiconductors": 40, "structure_from_the_learned_potential": {"lattice_angstrom": [[7.553, 0.0, 0.0], [0.0, 7.553, 0.0], [-1.903, 0.379, 33.101]], "species": ["Rh", "Rh", "Rh", "Rh", "Rh", "Rh", "Rh", "Rh", "Rh", "Rh", "Rh", "Nb", "Nb", "Rh", "Nb", "Nb", "N", "N", "N", "N", "N", "N", "N", "N", "N", "C", "C", "C", "C", "C", "C", "C", "C", "C", "C", "C", "C", "C", "C", "C", "C", "C", "C", "C", "C", "C", "C", "C", "C", "C", "C", "C", "C", "C", "C", "C", "C", "C", "C", "C", "C", "C", "C", "C", "C", "C", "C", "C", "C", "C", "C", "C", "C", "C", "C", "C", "C", "C", "C", "C", "C", "C", "C", "C", "C", "C", "C", "C", "C", "C", "C", "C", "C", "C", "C", "C", "C", "C", "C", "C", "C", "C", "C", "C", "C", "C", "C", "C", "C", "C", "C", "C", "C", "C", "C", "C", "C", "C", "C", "C", "C", "C", "C", "C", "C", "C", "C", "C", "C", "C", "C", "C", "C", "C", "C", "C", "C", "C", "C", "C", "C", "C", "C", "C", "C", "C", "C", "C", "C", "C", "C", "C", "C", "C", "C", "C", "C", "C", "C", "C", "C", "C", "C", "C", "C", "C", "C", "C", "C", "C", "C", "C", "C", "C", "C", "C", "C", "C", "C", "C", "C", "C", "C", "C", "C", "C", "C", "C", "C", "C", "C", "C", "C", "C", "C", "C", "N", "N", "N", "N", "N", "N", "N", "N", "N", "Nb", "Rh", "Rh", "Rh", "Nb", "Nb", "Nb", "Rh", "Rh", "Rh", "Rh", "Rh", "Rh", "Rh", "Rh", "Nb", "Nb", "Nb", "Nb", "Rh", "Rh", "Rh", "Rh", "Rh", "Rh", "Rh", "Rh", "Rh", "Rh", "Rh", "Rh", "Nb", "Nb", "Nb", "Nb", "Rh", "Rh", "Rh", "Rh"], "cartesian_positions_angstrom": [[3.721, 4.947, -12.757], [3.686, 1.185, -12.716], [5.621, 6.863, -12.708], [7.461, 4.962, -12.682], [1.765, 3.092, -12.666], [1.793, 6.814, -12.593], [7.487, 1.182, -12.524], [5.628, 3.059, -12.54], [3.858, 6.76, -10.908], [3.576, 3.157, -10.888], [7.349, 6.705, -10.67], [5.33, 1.275, -10.55], [2.014, 1.063, -10.536], [0.054, 3.36, -10.543], [5.471, 4.784, -10.446], [1.897, 5.286, -9.977], [1.29, 7.058, -9.348], [3.75, 1.241, -8.931], [3.807, 3.796, -8.871], [6.305, 6.247, -8.869], [3.631, 6.243, -8.851], [6.343, 3.751, -8.831], [6.298, 1.253, -8.792], [1.256, 3.744, -8.739], [1.217, 1.455, -8.724], [1.213, 0.175, -8.073], [3.742, 7.541, -8.05], [3.772, 2.522, -8.043], [6.276, 7.544, -8.016], [3.795, 5.016, -8.011], [6.361, 5.028, -7.994], [6.305, 2.503, -7.991], [1.275, 4.915, -7.949], [1.257, 2.573, -7.942], [2.501, 0.006, -7.152], [5.014, 7.532, -7.139], [7.534, 7.556, -7.131], [5.06, 5.02, -7.121], [5.031, 2.519, -7.123], [0.024, 5.039, -7.098], [2.537, 2.534, -7.088], [2.538, 4.998, -7.091], [7.542, 2.551, -7.056], [2.514, 6.286, -6.253], [5.025, 1.252, -6.246], [5.035, 6.285, -6.244], [2.513, 1.255, -6.234], [0.014, 6.301, -6.237], [5.034, 3.771, -6.221], [7.541, 1.265, -6.219], [2.542, 3.766, -6.192], [7.554, 3.788, -6.183], [6.294, 6.3, -5.35], [3.777, 6.295, -5.354], [3.774, 1.247, -5.348], [1.254, 1.247, -5.34], [6.283, 1.25, -5.344], [1.268, 6.297, -5.35], [1.269, 3.776, -5.315], [6.291, 3.779, -5.326], [3.786, 3.772, -5.319], [3.778, 7.545, -4.453], [6.293, 7.551, -4.451], [6.292, 5.04, -4.449], [1.258, -0.007, -4.448], [3.779, 5.039, -4.45], [6.289, 2.512, -4.449], [1.261, 2.508, -4.447], [3.779, 2.509, -4.446], [1.26, 5.041, -4.446], [0.0, 0.0, -3.561], [0.0, 2.518, -3.561], [0.0, 5.036, -3.561], [2.518, 0.0, -3.561], [2.518, 2.518, -3.561], [2.518, 5.036, -3.561], [5.036, 0.0, -3.561], [5.036, 2.518, -3.561], [5.036, 5.036, -3.561], [0.0, 1.259, -2.67], [0.0, 3.777, -2.67], [0.0, 6.294, -2.67], [2.518, 1.259, -2.67], [2.518, 3.777, -2.67], [2.518, 6.294, -2.67], [5.036, 1.259, -2.67], [5.036, 3.777, -2.67], [5.036, 6.294, -2.67], [1.259, 6.294, -1.78], [1.259, 1.259, -1.78], [1.259, 3.777, -1.78], [3.777, 6.294, -1.78], [3.777, 1.259, -1.78], [3.777, 3.777, -1.78], [6.294, 6.294, -1.78], [6.294, 1.259, -1.78], [6.294, 3.777, -1.78], [1.259, 7.553, -0.89], [1.259, 2.518, -0.89], [1.259, 5.036, -0.89], [3.777, 7.553, -0.89], [3.777, 2.518, -0.89], [3.777, 5.036, -0.89], [6.294, 7.553, -0.89], [6.294, 2.518, -0.89], [6.294, 5.036, -0.89], [2.518, 5.036, 0.0], [2.518, 0.0, 0.0], [2.518, 2.518, 0.0], [5.036, 5.036, 0.0], [5.036, 0.0, 0.0], [5.036, 2.518, 0.0], [7.553, 5.036, 0.0], [7.553, 0.0, 0.0], [7.553, 2.518, 0.0], [2.518, 6.294, 0.89], [2.518, 1.259, 0.89], [2.518, 3.777, 0.89], [5.036, 6.294, 0.89], [5.036, 1.259, 0.89], [5.036, 3.777, 0.89], [7.553, 6.294, 0.89], [7.553, 1.259, 0.89], [7.553, 3.777, 0.89], [3.777, 3.777, 1.78], [3.777, 6.294, 1.78], [3.777, 1.259, 1.78], [6.294, 3.777, 1.78], [6.294, 6.294, 1.78], [6.294, 1.259, 1.78], [1.259, 3.777, 1.78], [1.259, 6.294, 1.78], [1.259, 1.259, 1.78], [3.777, 5.036, 2.67], [3.777, 7.553, 2.67], [3.777, 2.518, 2.67], [6.294, 5.036, 2.67], [6.294, 7.553, 2.67], [6.294, 2.518, 2.67], [1.259, 5.036, 2.67], [1.259, 7.553, 2.67], [1.259, 2.518, 2.67], [5.036, 2.518, 3.561], [5.036, 5.036, 3.561], [5.036, 0.0, 3.561], [7.553, 2.518, 3.561], [7.553, 5.036, 3.561], [7.553, 0.0, 3.561], [2.518, 2.518, 3.561], [2.518, 5.036, 3.561], [2.518, 0.0, 3.561], [2.519, 3.778, 4.448], [7.555, 6.294, 4.45], [2.522, 6.295, 4.452], [5.032, 6.296, 4.45], [2.521, 1.258, 4.448], [7.55, 1.262, 4.451], [5.027, 1.259, 4.452], [5.03, 3.776, 4.45], [7.549, 3.772, 4.452], [1.264, 1.255, 5.335], [3.778, 6.297, 5.345], [1.262, 3.773, 5.332], [1.263, 6.294, 5.336], [3.774, 3.772, 5.344], [3.771, 1.26, 5.346], [6.293, 6.293, 5.332], [6.286, 1.259, 5.334], [6.287, 3.778, 5.336], [1.265, 5.033, 6.22], [3.778, 7.553, 6.237], [1.258, 0.0, 6.23], [6.284, 5.037, 6.22], [3.773, 2.518, 6.245], [1.252, 2.513, 6.229], [3.773, 5.035, 6.23], [6.293, 0.002, 6.222], [6.289, 2.515, 6.227], [-0.002, 5.039, 7.084], [5.051, 7.547, 7.118], [7.544, 2.51, 7.117], [7.548, 0.012, 7.115], [2.51, 7.541, 7.117], [5.03, 5.03, 7.122], [2.504, 2.52, 7.131], [2.524, 5.031, 7.12], [5.036, 2.527, 7.13], [7.538, 3.764, 7.969], [7.548, 6.319, 7.984], [5.028, 1.261, 7.993], [2.542, 1.241, 8.003], [5.037, 6.273, 8.02], [2.54, 6.285, 8.021], [2.513, 3.788, 8.036], [7.541, 1.262, 8.046], [5.028, 3.794, 8.052], [3.79, 1.218, 8.784], [1.208, 3.819, 8.818], [1.252, 6.289, 8.847], [6.325, 3.821, 8.841], [6.34, 6.3, 8.85], [3.806, 6.288, 8.85], [6.265, 1.251, 8.878], [1.275, 1.24, 8.902], [3.752, 3.756, 8.931], [0.156, 5.054, 10.301], [1.29, 2.622, 10.398], [6.129, 2.608, 10.408], [1.375, 7.46, 10.474], [5.93, 7.47, 10.589], [3.603, 5.194, 10.6], [3.694, 1.994, 10.631], [5.592, 5.216, 12.137], [3.724, 7.27, 12.289], [1.79, 5.377, 12.409], [7.5, 3.446, 12.596], [7.436, 7.208, 12.605], [1.789, 1.52, 12.686], [3.652, 3.486, 12.692], [5.575, 1.599, 12.712], [7.442, 5.332, 14.518], [7.466, 1.543, 14.557], [3.698, 5.373, 14.496], [3.67, 1.534, 14.53], [1.83, 7.174, 14.522], [1.782, 3.483, 14.535], [5.536, 7.177, 14.478], [5.584, 3.506, 14.537], [7.457, 7.22, 16.49], [7.454, 3.448, 16.524], [3.686, 7.218, 16.519], [3.686, 3.455, 16.478], [1.792, 5.333, 16.486], [1.795, 1.557, 16.516], [5.572, 5.34, 16.503], [5.569, 1.555, 16.51], [7.444, 5.319, 18.478], [7.435, 1.571, 18.525], [3.691, 5.346, 18.49], [3.7, 1.546, 18.483], [1.774, 7.224, 18.455], [1.816, 3.44, 18.461], [5.596, 7.23, 18.49], [5.534, 3.434, 18.505]]}, "structure_relaxed_in_r2scan": {"lattice_angstrom": [[7.553, 0.0, 0.0], [0.0, 7.553, 0.0], [-1.991, 0.347, 33.112]], "species": ["Rh", "Rh", "Rh", "Rh", "Rh", "Rh", "Rh", "Rh", "Rh", "Rh", "Rh", "Nb", "Nb", "Rh", "Nb", "Nb", "N", "N", "N", "N", "N", "N", "N", "N", "N", "C", "C", "C", "C", "C", "C", "C", "C", "C", "C", "C", "C", "C", "C", "C", "C", "C", "C", "C", "C", "C", "C", "C", "C", "C", "C", "C", "C", "C", "C", "C", "C", "C", "C", "C", "C", "C", "C", "C", "C", "C", "C", "C", "C", "C", "C", "C", "C", "C", "C", "C", "C", "C", "C", "C", "C", "C", "C", "C", "C", "C", "C", "C", "C", "C", "C", "C", "C", "C", "C", "C", "C", "C", "C", "C", "C", "C", "C", "C", "C", "C", "C", "C", "C", "C", "C", "C", "C", "C", "C", "C", "C", "C", "C", "C", "C", "C", "C", "C", "C", "C", "C", "C", "C", "C", "C", "C", "C", "C", "C", "C", "C", "C", "C", "C", "C", "C", "C", "C", "C", "C", "C", "C", "C", "C", "C", "C", "C", "C", "C", "C", "C", "C", "C", "C", "C", "C", "C", "C", "C", "C", "C", "C", "C", "C", "C", "C", "C", "C", "C", "C", "C", "C", "C", "C", "C", "C", "C", "C", "C", "C", "C", "C", "C", "C", "C", "C", "C", "C", "C", "C", "N", "N", "N", "N", "N", "N", "N", "N", "N", "Nb", "Rh", "Rh", "Rh", "Nb", "Nb", "Nb", "Rh", "Rh", "Rh", "Rh", "Rh", "Rh", "Rh", "Rh", "Nb", "Nb", "Nb", "Nb", "Rh", "Rh", "Rh", "Rh", "Rh", "Rh", "Rh", "Rh", "Rh", "Rh", "Rh", "Rh", "Nb", "Nb", "Nb", "Nb", "Rh", "Rh", "Rh", "Rh"], "cartesian_positions_angstrom": [[3.836, 4.967, -12.791], [3.764, 1.189, -12.715], [5.7, 6.909, -12.701], [7.544, 4.947, -12.614], [1.892, 3.112, -12.658], [1.89, 6.819, -12.64], [7.59, 1.217, -12.544], [5.693, 3.035, -12.591], [3.899, 6.702, -10.888], [3.721, 3.261, -10.826], [7.442, 6.833, -10.69], [5.353, 1.236, -10.59], [2.098, 1.105, -10.553], [0.102, 3.202, -10.486], [5.713, 4.917, -10.671], [1.89, 5.303, -9.972], [1.372, 7.088, -9.369], [3.747, 1.216, -8.935], [3.762, 3.738, -8.851], [6.316, 6.261, -8.892], [3.632, 6.21, -8.86], [6.301, 3.793, -8.866], [6.3, 1.27, -8.818], [1.28, 3.757, -8.738], [1.223, 1.488, -8.758], [1.233, 0.202, -8.108], [3.732, 7.526, -8.051], [3.761, 2.497, -8.033], [6.274, 7.545, -8.041], [3.801, 4.993, -8.017], [6.36, 5.038, -8.018], [6.287, 2.523, -8.014], [1.274, 4.927, -7.958], [1.268, 2.584, -7.941], [2.496, 0.016, -7.159], [5.012, 7.527, -7.155], [7.544, 7.562, -7.169], [5.06, 5.022, -7.133], [5.026, 2.512, -7.13], [0.026, 5.052, -7.113], [2.532, 2.532, -7.082], [2.532, 4.998, -7.095], [7.539, 2.552, -7.084], [2.506, 6.29, -6.256], [5.026, 1.247, -6.252], [5.034, 6.286, -6.248], [2.516, 1.26, -6.234], [0.013, 6.31, -6.25], [5.041, 3.772, -6.231], [7.544, 1.263, -6.241], [2.541, 3.773, -6.19], [7.547, 3.791, -6.205], [6.296, 6.301, -5.352], [3.772, 6.297, -5.353], [3.776, 1.251, -5.346], [1.255, 1.256, -5.345], [6.288, 1.253, -5.35], [1.261, 6.303, -5.349], [1.26, 3.777, -5.322], [6.294, 3.778, -5.33], [3.789, 3.774, -5.323], [3.778, 7.552, -4.454], [6.293, 7.554, -4.455], [6.292, 5.039, -4.452], [1.258, 0.002, -4.452], [3.778, 5.038, -4.45], [6.291, 2.514, -4.451], [1.258, 2.514, -4.447], [3.782, 2.512, -4.447], [1.26, 5.04, -4.45], [0.0, 0.0, -3.561], [0.0, 2.518, -3.561], [0.0, 5.036, -3.561], [2.518, 0.0, -3.561], [2.518, 2.518, -3.561], [2.518, 5.036, -3.561], [5.036, 0.0, -3.561], [5.036, 2.518, -3.561], [5.036, 5.036, -3.561], [0.0, 1.259, -2.67], [0.0, 3.777, -2.67], [0.0, 6.294, -2.67], [2.518, 1.259, -2.67], [2.518, 3.777, -2.67], [2.518, 6.294, -2.67], [5.036, 1.259, -2.67], [5.036, 3.777, -2.67], [5.036, 6.294, -2.67], [1.259, 6.294, -1.78], [1.259, 1.259, -1.78], [1.259, 3.777, -1.78], [3.777, 6.294, -1.78], [3.777, 1.259, -1.78], [3.777, 3.777, -1.78], [6.294, 6.294, -1.78], [6.294, 1.259, -1.78], [6.294, 3.777, -1.78], [1.259, 7.553, -0.89], [1.259, 2.518, -0.89], [1.259, 5.036, -0.89], [3.777, 7.553, -0.89], [3.777, 2.518, -0.89], [3.777, 5.036, -0.89], [6.294, 7.553, -0.89], [6.294, 2.518, -0.89], [6.294, 5.036, -0.89], [2.518, 5.036, 0.0], [2.518, 0.0, 0.0], [2.518, 2.518, 0.0], [5.036, 5.036, 0.0], [5.036, 0.0, 0.0], [5.036, 2.518, 0.0], [7.553, 5.036, 0.0], [7.553, 0.0, 0.0], [7.553, 2.518, 0.0], [2.518, 6.294, 0.89], [2.518, 1.259, 0.89], [2.518, 3.777, 0.89], [5.036, 6.294, 0.89], [5.036, 1.259, 0.89], [5.036, 3.777, 0.89], [7.553, 6.294, 0.89], [7.553, 1.259, 0.89], [7.553, 3.777, 0.89], [3.777, 3.777, 1.78], [3.777, 6.294, 1.78], [3.777, 1.259, 1.78], [6.294, 3.777, 1.78], [6.294, 6.294, 1.78], [6.294, 1.259, 1.78], [1.259, 3.777, 1.78], [1.259, 6.294, 1.78], [1.259, 1.259, 1.78], [3.777, 5.036, 2.67], [3.777, 7.553, 2.67], [3.777, 2.518, 2.67], [6.294, 5.036, 2.67], [6.294, 7.553, 2.67], [6.294, 2.518, 2.67], [1.259, 5.036, 2.67], [1.259, 7.553, 2.67], [1.259, 2.518, 2.67], [5.036, 2.518, 3.561], [5.036, 5.036, 3.561], [5.036, 0.0, 3.561], [7.553, 2.518, 3.561], [7.553, 5.036, 3.561], [7.553, 0.0, 3.561], [2.518, 2.518, 3.561], [2.518, 5.036, 3.561], [2.518, 0.0, 3.561], [2.519, 3.776, 4.452], [7.552, 6.294, 4.449], [2.52, 6.295, 4.451], [5.036, 6.295, 4.45], [2.521, 1.259, 4.452], [7.551, 1.26, 4.451], [5.035, 1.26, 4.451], [5.037, 3.775, 4.451], [7.552, 3.776, 4.449], [1.262, 1.26, 5.337], [3.778, 6.294, 5.342], [1.259, 3.776, 5.338], [1.259, 6.295, 5.337], [3.778, 3.776, 5.343], [3.778, 1.26, 5.346], [6.294, 6.294, 5.339], [6.29, 1.259, 5.34], [6.296, 3.776, 5.34], [1.264, 5.036, 6.227], [3.776, 7.55, 6.236], [1.259, 0.004, 6.228], [6.292, 5.034, 6.229], [3.774, 2.524, 6.243], [1.26, 2.515, 6.232], [3.777, 5.034, 6.233], [6.297, 0.002, 6.229], [6.291, 2.516, 6.234], [0.003, 5.04, 7.098], [5.048, 7.547, 7.116], [7.552, 2.509, 7.118], [7.554, 0.012, 7.122], [2.509, 7.547, 7.123], [5.033, 5.031, 7.126], [2.511, 2.522, 7.137], [2.522, 5.033, 7.128], [5.034, 2.525, 7.133], [7.542, 3.764, 7.976], [7.552, 6.32, 7.995], [5.022, 1.256, 7.999], [2.533, 1.248, 8.01], [5.043, 6.277, 8.018], [2.528, 6.288, 8.022], [2.511, 3.787, 8.046], [7.542, 1.262, 8.046], [5.033, 3.792, 8.05], [3.786, 1.214, 8.794], [1.208, 3.816, 8.834], [1.245, 6.274, 8.851], [6.33, 3.832, 8.834], [6.333, 6.296, 8.862], [3.801, 6.291, 8.838], [6.266, 1.262, 8.89], [1.272, 1.249, 8.895], [3.754, 3.762, 8.937], [0.081, 5.052, 10.379], [1.291, 2.589, 10.41], [6.082, 2.635, 10.434], [1.462, 7.463, 10.49], [5.942, 7.514, 10.584], [3.627, 5.235, 10.592], [3.677, 1.972, 10.653], [5.593, 5.198, 12.093], [3.719, 7.266, 12.311], [1.791, 5.308, 12.326], [7.475, 3.407, 12.629], [7.439, 7.168, 12.597], [1.775, 1.52, 12.713], [3.676, 3.482, 12.683], [5.593, 1.573, 12.754], [7.446, 5.316, 14.506], [7.482, 1.515, 14.585], [3.708, 5.357, 14.549], [3.667, 1.517, 14.521], [1.854, 7.147, 14.517], [1.796, 3.482, 14.525], [5.546, 7.162, 14.488], [5.587, 3.492, 14.55], [7.467, 7.2, 16.499], [7.456, 3.428, 16.531], [3.689, 7.196, 16.53], [3.692, 3.444, 16.483], [1.792, 5.309, 16.495], [1.811, 1.543, 16.524], [5.588, 5.325, 16.502], [5.569, 1.531, 16.529], [7.462, 5.297, 18.457], [7.433, 1.56, 18.548], [3.696, 5.32, 18.502], [3.713, 1.531, 18.478], [1.777, 7.212, 18.448], [1.81, 3.416, 18.456], [5.596, 7.194, 18.498], [5.556, 3.425, 18.502]]}}], "notes_on_the_results": {"notes": ["the search could add or remove atoms at the chemical potentials given, as if from a reservoir, and the interface energy includes what that gained; had the two crystals been their only source, with pure elements left over, the same cells would give 4.10 J/m², or less if those elements reacted in turn"]}, "run_times": ["structure search with the learned potential PET-MAD, 2 runs (128 to 244 atoms): 1,258 to 1,843 s each on 16 vCPUs (AMD EPYC).", "r²SCAN relaxation in our DFT code, 2 runs (128 to 244 atoms): 137 to 502 s each on 16 vCPUs (AMD EPYC, Intel Xeon).", "r²SCAN single point in our DFT code, 2 runs (128 to 244 atoms): 785 to 1,998 s each on 16 vCPUs (Intel Xeon)."]}